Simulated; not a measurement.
{"formula": "Mg2InCr3S8", "space_group": "R-3m", "property": "orbital make-up of the electronic states", "method": {"name": "r²SCAN, with Löwdin's projections of the states", "program": "our DFT code", "known_error": "In our tests on 61 crystals, our DFT code and VASP agreed within 0.05 eV on a centre and 1 point on a share nine times in ten, but another choice of orbitals often changes a share by 10 to 60% of itself, and typically moves a centre by 0.1 eV, or by 0.3 for an early metal's d and 0.7 for a metal's p."}, "notes": ["Our DFT code projects the states on free atoms' orbitals, made orthogonal by Löwdin's method, and our own script averages over energy, so counts and shares are approximate.", "A shell's centre is the mean energy of the middle 80% of its filled states, over all its element's atoms, and its marks are the means around their 10% and 90% points. Its count includes its share of the bonds, so a formally empty shell has one too.", "Energies are from the valence-band top, and states are counted down to −17 eV. A shell may have gaps between its marks, so its centre is a mean and needn't be a level. Weight in a distant band can pull a mark far out, and the centre too.", "The shares of the highest filled and the lowest empty state are means over any states that are degenerate with them. Those within 0.3 eV can differ, since a flatter band nearby can outweigh that state.", "The rest of the states lies in shells that aren't named, such as most elements' outer s, or in no orbital, as between the atoms. Most metals' empty p shells aren't projected on, so their neighbours' counts and shares take in part of that weight.", "These states are calculated without spin–orbit coupling, which would split In 5p.", "The remaining notes are on the crystal's structure and ground state.", "r²SCAN can choose the wrong magnetic order, or give one to a crystal that really has none."], "caution": "The crystal's structure or ground state is in some doubt; see the notes after the results.", "structure": {"cell": {"a": 7.269, "c": 18.119}, "sites": [["Mg", "6c", 0, 0, 0.3748], ["In", "3a", 0, 0, 0], ["Cr", "9d", 0.5, 0, 0.5], ["S", "6c", 0, 0, 0.2376], ["S", "18h", 0.1556, 0.8444, 0.0933]], "relaxed_in": "r²SCAN", "starting_structure": "a calculated one from the Materials Project"}, "values": {"filled_shells": {"In 5s": {"electrons_per_atom": 0.9, "centre_eV": -6.19, "lower_mark_eV": -13.0, "upper_mark_eV": -2.1}, "In 5p": {"electrons_per_atom": 1.6, "centre_eV": null, "lower_mark_eV": null, "upper_mark_eV": -1.5}, "Cr 3d": {"electrons_per_atom": 4.6, "centre_eV": -1.82, "lower_mark_eV": -4.7, "upper_mark_eV": -0.5}, "S 3p": {"electrons_per_atom": 4.9, "centre_eV": -2.43, "lower_mark_eV": -4.4, "upper_mark_eV": -0.6}}, "shares_within_0.3_eV_of_the_valence_band_top_percent": {"S 3p": 75, "Cr 3d": 22, "In 5p": 1, "the rest": 3}, "shares_within_0.3_eV_of_the_conduction_band_bottom_percent": {"Cr 3d": 56, "S 3p": 29, "In 5p": 1, "In 5s": 1, "the rest": 14}, "shares_of_the_highest_filled_state_percent": {"S 3p": 73, "Cr 3d": 24, "In 5p": 1, "the rest": 2}, "shares_of_the_lowest_empty_state_percent": {"Cr 3d": 57, "S 3p": 26, "In 5s": 1, "the rest": 15}}, "ground_state": {"method": "r²SCAN", "program": "our DFT code", "energy_above_hull_meV_per_atom": 18, "magnetic_order": "antiferromagnetic"}, "notes_on_the_results": {"notes": ["Part of In 5p lies far down, among the s bands, which pull its lower mark down to −12.7 eV, and can pull its centre too, which comes out at −6.71 eV, so neither is given as a value.", "The remaining notes are on the crystal's structure and ground state.", "Without a U, the gap in r²SCAN of a compound with moments on an open d shell can be several times too narrow."]}, "run_times": {"this_property": ["Our DFT code, r²SCAN single point with density of states (28 atoms, 4×4×4 k-mesh, 9×9×9 k-mesh for the density of states, spin-polarised): 96 s on 16 vCPUs (AMD EPYC)."]}}